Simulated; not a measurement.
{"formula": "RbF·H2O", "space_group": "Pnma", "property": "effective masses", "method": {"name": "r²SCAN without spin–orbit coupling or phonons, as the bare bands' conductivity masses, averaged over each edge's carriers at 300 K", "program": "The DFT code and BoltzTraP2 26.3.1", "known_error": "We have no test on bands as narrow as its holes', whose masses depend strongly on the functional, and whose real carriers often hop as small polarons, while in our tests the electrons' masses of 12 semiconductors were 8% off HSE06's."}, "notes": ["A carrier's mass is the harmonic mean over directions.", "The distance to the next band is the least at one k-point, among the states within 0.1 eV of the edge.", "Coordinates of k are in the reciprocal axes of the conventional cell.", "The remaining notes are on the crystal's structure and ground state.", "The gap in r²SCAN is typically 20 to 30% too narrow, by our tests."], "values": {"electron_mass_mₑ": 0.51, "electron_masses_by_direction_mₑ": {"along b": 0.49, "along a": 0.52, "along c": 0.52}, "electron_density_of_states_mass_mₑ": 0.51, "effective_density_of_conduction_states_at_300_K_per_cm3": 9.1e+18, "conduction_bottom_at": "Γ", "distance_to_the_next_conduction_band_eV": 2.0, "hole_mass_mₑ": 18, "hole_masses_by_direction_mₑ": {"along b": 10, "along c": 28, "along a": 28}, "hole_density_of_states_mass_mₑ": 18, "effective_density_of_valence_states_at_300_K_per_cm3": 1.9e+21, "valence_top_at": "near k = (0, 0, 0.37)", "distance_to_the_next_valence_band_eV": 0.0}, "structure": {"cell": {"a": 7.994, "b": 4.172, "c": 8.284}, "sites": [["Rb", "4c", 0.2406, 0.25, 0.0472], ["O", "4c", 0.4942, 0.25, 0.7977], ["H", "8d", 0.0325, 0.0621, 0.7647], ["F", "4c", 0.398, 0.25, 0.3595]], "relaxed_in": "r²SCAN", "starting_structure": "a calculated one from the Materials Project"}, "ground_state": {"method": "r²SCAN", "program": "dft", "energy_above_hull_meV_per_atom": 0, "magnetic_order": "none"}, "notes_on_the_results": {"notes": ["The valence band comes within 0.02 eV of its top at Γ too."]}, "run_times": {"this_property": ["r²SCAN single point with band energies, 5 runs (20 atoms, 32 k-points): from 5 s (bands at 83 k-points) to 11 s (bands at 320 k-points) on 16 vCPUs (AMD EPYC), summing to 45 s.", "r²SCAN single point with band energies, 2 runs (20 atoms, 32 k-points): 5 s (bands at 4 k-points) and 5 s (bands at 1 k-point) on 4 vCPUs (AMD EPYC).", "BoltzTraP2, band interpolation and Boltzmann transport (20 atoms, 9 bands, 215 irreducible k-points): 11 s on 4 vCPUs (Intel Xeon).", "Together these used 13 vCPU-minutes."]}}